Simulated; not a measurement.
{"formula": "Tl6TeO6", "space_group": "R-3", "property": "Bader charges", "method": {"name": "r²SCAN, with Bader's analysis of the density", "program": "our DFT code", "known_error": "In our tests on over 100 crystals, our DFT code's and VASP's mean charges of an element differed by 0.01 e in the median, and by about 0.3 e at most, in perchlorates, where our DFT code's match a calculation with all the electrons."}, "notes": ["A Bader charge is not an oxidation state: in a salt it's usually smaller, and in an alloy it also counts how the atoms share the space.", "Our own script averages the atoms' charges, and gives any maximum of the density on a bond between two like atoms of a non-metal or metalloid to those atoms.", "The values leave out spin–orbit coupling.", "The remaining notes are on the crystal's structure and ground state.", "The gap in r²SCAN is typically 20 to 30% too narrow, by our tests."], "caution": "The crystal's structure or ground state is in some doubt; see the notes after the results.", "values": {"mean_charges_e": {"Tl": 0.67, "Te": 3.33, "O": -1.23}, "mean_basin_volumes_Å3": {"Tl": 27.3, "Te": 8.8, "O": 13.4}}, "structure": {"cell": {"a": 9.647, "c": 9.426}, "sites": [["Tl", "18f", 0.0507, 0.2364, 0.6707], ["Te", "3a", 0, 0, 0], ["O", "18f", 0.1657, 0.1654, 0.8809]], "relaxed_in": "r²SCAN", "starting_structure": "a calculated one from the Materials Project"}, "ground_state": {"method": "r²SCAN", "program": "our DFT code", "energy_above_hull_meV_per_atom": 0, "magnetic_order": "none"}, "notes_on_the_results": {"notes": ["The remaining notes are on the crystal's structure and ground state.", "The crystal's relaxation moved far from the starting structure."]}, "run_times": {"this_property": ["Our DFT code, r²SCAN single point with Bader charges (13 atoms, 160 k-points): 20 s on 4 vCPUs (AMD EPYC)."]}}